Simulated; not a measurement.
{"formula": "BiAlBr6", "space_group": "P-1", "property": "electric field gradients and quadrupole couplings", "method": {"name": "r²SCAN+rVV10", "program": "dft", "known_error": "In our tests on 74 crystals, 83 quadrupole couplings of various elements lay typically 10% from the measured ones, and within 25% four times in five, though small ones can be far off."}, "notes": ["The gradients are for atoms at rest. Vzz is the tensor's principal value of largest size. A coupling is the size of eQVzz/h, for the isotope's tabulated quadrupole moment Q (Stone, IAEA, INDC(NDS)-0833, 2021, and for Bi arXiv:2503.19488). A site's number counts its element's sites in the structure's order. The gradients are calculated with harder PAW data than usual, which can change the gradients at elements other than Bi by about a tenth.", "Spin–orbit coupling is left out, which can move the gradients at and beside Bi. In our tests it moved some heavy elements' by next to nothing, and Bi's in Bi₂Se₃ by over half.", "The remaining notes are on the crystal's structure and ground state.", "Without spin–orbit coupling, the gap in r²SCAN+rVV10 of a compound of Pb, Bi or Po can be far wider than the real one, as it is in PbTe and Bi₂Te₃.", "With spin–orbit coupling a gap in r²SCAN+rVV10 is usually too narrow, so it needn't be nearer the real one than the gap without."], "caution": "Some of these results are doubtful; see the notes after them.", "values": {"sites": {"Bi": {"Vzz_1e21_V_per_m2": -44.8, "asymmetry": 0.24, "Vzz_axis": "towards a neighbouring Br", "isotope": "209Bi", "quadrupole_coupling_size_MHz": 457, "highest_NQR_line_MHz": 75.9}, "Al": {"Vzz_1e21_V_per_m2": -0.93, "asymmetry": 0.28, "isotope": "27Al", "quadrupole_coupling_size_MHz": 3.3, "highest_NQR_line_MHz": 0.976}, "Br1": {"Vzz_1e21_V_per_m2": 24.8, "asymmetry": 0.32, "isotope": "79Br", "quadrupole_coupling_size_MHz": 185, "highest_NQR_line_MHz": 94.3}, "Br2": {"Vzz_1e21_V_per_m2": -29.5, "asymmetry": 0.47, "isotope": "79Br", "quadrupole_coupling_size_MHz": 220, "highest_NQR_line_MHz": 114}, "Br3": {"Vzz_1e21_V_per_m2": 43.0, "asymmetry": 0.03, "isotope": "79Br", "quadrupole_coupling_size_MHz": 321, "highest_NQR_line_MHz": 160}, "Br4": {"Vzz_1e21_V_per_m2": 25.8, "asymmetry": 0.79, "isotope": "79Br", "quadrupole_coupling_size_MHz": 193, "highest_NQR_line_MHz": 106}, "Br5": {"Vzz_1e21_V_per_m2": 27.4, "asymmetry": 0.54, "isotope": "79Br", "quadrupole_coupling_size_MHz": 204, "highest_NQR_line_MHz": 107}, "Br6": {"Vzz_1e21_V_per_m2": -23.7, "asymmetry": 0.85, "isotope": "79Br", "quadrupole_coupling_size_MHz": 177, "highest_NQR_line_MHz": 98.4}}}, "structure": {"cell": {"a": 7.604, "b": 7.715, "c": 9.662, "alpha": 103.99, "beta": 102.38, "gamma": 100.58}, "sites": [["Bi", "2i", 0.0196, 0.1968, 0.2075], ["Al", "2i", 0.2253, 0.3198, 0.6563], ["Br", "2i", 0.0869, 0.7588, 0.4597], ["Br", "2i", 0.2033, 0.9328, 0.0936], ["Br", "2i", 0.2102, 0.469, 0.1444], ["Br", "2i", 0.3194, 0.6314, 0.7926], ["Br", "2i", 0.3186, 0.1559, 0.8154], ["Br", "2i", 0.3672, 0.2589, 0.464]], "relaxed_in": "r²SCAN+rVV10", "starting_structure": "a measured one from the Crystallography Open Database"}, "ground_state": {"method": "r²SCAN+rVV10", "program": "dft", "energy_above_hull_meV_per_atom": 1, "magnetic_order": "none"}, "notes_on_the_results": {"notes": ["By Löwdin's projections, Bi's p orbital along the axis of Vzz holds 0.72 electrons, and the two across it 0.65 each on average. These counts move charge from anions to cations, so they compare only between sites with like neighbours, and to about 0.03 electron. In our tests an imbalance of under 0.2 electron followed the gradient poorly.", "Where the asymmetry is near 1, Vzz's sign and axis say little."]}, "run_times": {"this_property": ["r²SCAN+rVV10 single point with electric field gradients (16 atoms, 96 k-points, 800 eV cutoff): 67 s on 16 vCPUs (AMD EPYC).", "r²SCAN+rVV10 single point (16 atoms, 96 k-points): 23 s on 16 vCPUs (AMD EPYC).", "Together these used 24 vCPU-minutes."]}}